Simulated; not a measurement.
{"material": "amorphous SiO₂/largely crystalline HfO₂ with an oxide layer of 50% Ca and 50% Ce, at 10.9×10¹⁴ cations/cm²", "family": "thinner and thicker dipole layers between amorphous silica and largely crystalline hafnia", "design": {"dopant": "Ca", "codopant": "Ce", "share": 50, "cations": 12}, "added_cations_1e14_per_cm2": {"Ca": 5.44, "Ce": 5.44}, "method": "Learned potentials made this structure. NEP89 quenched the two films, and PET-MAD relaxed them, and then, with every mass set to 25 u, melted the middle of the stack at 5000 K, held it at 3200 K for 4.5 ps, cooled it to 1400 K in 9 ps and then to 100 K, and relaxed it. r²SCAN at 500 eV (PAW, Γ point, dipole correction) then relaxed it for up to 12 steps, towards 0.12 eV/Å. Atoms tagged 0 stayed where the potentials put them, and those tagged 2 moved as one body. The undoped stacks' and crystalline oxides' values were calculated beforehand in the DFT code, with the same PAW files. A threshold shift is the vacuum step of a blank, which is the same stack with a layer of HfO₂, less this stack's. The blank's layer has as many cations as this one. What HSE06 adds to the blank is taken from a blank with eight. No cell was tested for whether bonds still join the silica to the hafnia.", "check_against_measurements": "At this dose the method failed its check. With La, Al and Y, mean shifts from the blank were 0.37 V off, where predicting no shift gives 0.29, though the three came out in the measured order. From the stack with no layer, which wasn't the check's zero, they were 0.20 V off. The measured values were interpolated or scaled from other doses, and the other elements and quantities are unchecked at this one. No measured shift was compared for Ca. No measured shift was compared for Ce.", "limits": "There is no silicon channel, gate metal or fixed charge, and the layer was put at the interface by hand. The potentials have no explicit long-range electrostatics. PET-MAD's energies favour large dipoles more than r²SCAN's do, so it probably exaggerates differences between layers. The slab's free faces can set its gap. The melt's height is fixed by an assumed volume for each oxide, which the added thickness mostly repeats.", "note": "This is one small glass. Its step scatters from glass to glass by 0.6 to 1.2 V, depending on the layer, so only the mean of many is a prediction. A state's shares are as the DFT code divides it among the atoms, and another division would give other shares.", "zero_of_the_shifts": "The blank only adds HfO₂ to HfO₂, which should shift nothing, yet its vacuum step lies 0.41 ± 0.05 V from that of the stack with no layer, for an unknown cause. So the zero of these shifts is unsure by about that much, and those from the blank were mostly more negative than the measured ones.", "threshold_shift_of_all_cells_V": {"mean": -0.842, "standard_error": 0.06, "cells": 122, "mean_from_the_stack_with_no_layer": -0.416}, "r2SCAN": {"vacuum_step_hafnia_less_silica_eV": -0.691, "slab_gap_eV": 1.543, "highest_filled_state_shares": {"Si": 0.0, "O": 0.95, "Hf": 0.04, "Ca": 0.0, "Ce": 0.0}, "lowest_empty_state_shares": {"Si": 0.0, "O": 0.04, "Hf": 0.0, "Ca": 0.0, "Ce": 0.96}, "threshold_shift_V": -1.221, "largest_force_left_eV_per_angstrom": 0.117, "dopants": {"Ca": {"effective_coordination_number": 4.44, "oxygen_bond_angstrom": 2.301, "share_of_its_oxygens_on_Si": 0.43, "share_of_its_oxygens_on_Hf": 0.38}, "Ce": {"effective_coordination_number": 5.29, "oxygen_bond_angstrom": 2.229, "share_of_its_oxygens_on_Si": 0.23, "share_of_its_oxygens_on_Hf": 0.58}}, "Si_O_Si_bridges": 43, "oxygens_on_one_Si": 10, "O_O_bonds": 0}, "structure_from_the_learned_potentials": {"cell_angstrom": [10.5, 10.5, 30.0], "elements": "Si O Si O O O O O O Si O O O O Si Si O Si O Si O O O O Si O Si Si O O Si O O Si Si Si O O O Si O Si O O O Si Si Si Si O O O O O O O O O O O Si Si O O Si O O Si O O O O O O O Hf Hf O O Hf O O O Hf O O Hf O Hf O O Hf O Hf O O Hf Hf O O Hf O O Hf O O O O Hf Hf Hf O O O O O Hf O Hf O O O O O O O O Hf Hf O O O Hf Hf Hf O O O O O O Hf Hf O O Ca Ce O O O Ce O O Ca O Ca O O Ca Ce O O Ce O O Ca O Ce O O O O Ca Ce", "tags": "000101000011010100011110011110011111011001010010000110010001110111100011112121111121212121212111112212112121222211122122222112111221221212221222111111111111111111111111111111", "positions_angstrom": [[9.522, 5.212, 6.247], [1.116, 10.161, 7.458], [8.882, 2.516, 6.24], [0.433, 7.885, 12.51], [2.77, 6.05, 5.415], [7.897, 2.61, 12.824], [8.828, 3.955, 5.463], [6.67, 3.954, 8.813], [2.35, 8.626, 5.533], [1.227, 9.735, 5.868], [7.975, 7.753, 12.6], [8.974, 5.464, 12.164], [7.623, 1.512, 5.973], [4.45, 8.383, 9.812], [9.323, 7.994, 6.187], [3.39, 4.372, 8.976], [2.025, 3.406, 5.152], [4.542, 7.228, 8.698], [2.175, 1.933, 7.203], [2.28, 0.588, 11.248], [8.524, 1.375, 10.399], [0.121, 1.272, 8.901], [0.869, 0.133, 11.738], [5.944, 7.46, 7.879], [6.15, 8.318, 6.499], [3.49, 10.052, 11.697], [8.063, 6.666, 11.411], [9.91, 8.104, 9.264], [2.595, 0.653, 9.603], [8.635, 5.38, 7.615], [1.447, 2.0, 5.746], [5.004, 8.013, 12.358], [6.176, 2.188, 10.813], [7.831, 2.786, 14.485], [10.063, 4.694, 11.21], [2.122, 3.545, 11.51], [1.71, 0.561, 5.025], [4.337, 3.122, 9.264], [8.387, 4.295, 14.845], [3.375, 7.465, 5.983], [9.518, 6.581, 5.405], [7.45, 1.557, 11.65], [7.717, 8.217, 6.079], [4.2, 5.769, 9.401], [3.365, 7.484, 7.608], [2.111, 4.739, 6.128], [1.152, 7.298, 11.232], [8.258, 4.146, 8.59], [6.875, 0.624, 7.14], [3.033, 4.495, 7.424], [9.944, 7.774, 7.693], [7.284, 0.135, 12.347], [0.503, 3.547, 11.876], [5.924, 9.937, 6.592], [8.842, 2.826, 7.838], [9.441, 9.561, 9.803], [4.935, 7.755, 5.528], [0.576, 4.932, 6.627], [10.242, 9.147, 5.499], [0.936, 8.029, 9.798], [9.187, 0.544, 9.171], [5.842, 2.637, 9.292], [5.98, 1.523, 8.132], [8.896, 7.139, 10.084], [3.916, 8.566, 11.322], [9.156, 4.239, 9.942], [6.665, 6.035, 10.944], [1.67, 0.915, 8.355], [10.326, 1.927, 5.868], [8.086, 10.448, 7.985], [2.144, 3.97, 9.908], [2.763, 7.398, 11.579], [5.017, 1.16, 21.312], [6.787, 1.201, 19.356], [1.471, 4.683, 24.97], [1.519, 10.432, 19.535], [8.476, 6.128, 23.44], [10.156, 1.201, 19.266], [8.47, 6.617, 17.169], [10.257, 7.845, 20.878], [8.493, 1.146, 21.303], [1.436, 1.148, 21.242], [6.719, 2.292, 22.964], [10.205, 2.564, 20.809], [1.464, 2.24, 24.908], [6.714, 9.168, 19.382], [3.22, 3.535, 24.547], [1.512, 6.387, 21.259], [6.721, 3.542, 24.551], [6.67, 3.868, 19.084], [4.974, 9.934, 24.967], [3.199, 2.586, 20.845], [10.218, 7.535, 22.95], [3.251, 7.796, 20.805], [8.508, 8.909, 21.064], [10.284, 9.137, 19.198], [8.508, 10.357, 19.618], [4.975, 10.445, 19.65], [6.724, 10.262, 23.154], [8.477, 9.94, 24.965], [6.735, 2.571, 20.838], [3.224, 5.006, 23.155], [10.288, 3.925, 19.15], [6.69, 7.736, 20.888], [10.221, 10.261, 23.143], [1.42, 3.666, 21.095], [3.219, 2.285, 22.959], [3.727, 9.564, 14.707], [4.974, 0.877, 23.445], [10.224, 8.789, 24.533], [1.472, 0.874, 23.432], [10.213, 2.289, 22.953], [3.28, 1.205, 19.381], [10.298, 6.538, 19.341], [8.413, 6.408, 21.235], [8.472, 2.247, 24.916], [4.974, 6.124, 23.444], [1.496, 0.13, 17.445], [3.226, 8.787, 24.537], [6.734, 7.54, 22.958], [3.228, 7.534, 22.954], [3.226, 10.258, 23.146], [4.968, 4.686, 24.975], [6.304, 2.58, 15.061], [1.52, 8.932, 21.018], [1.474, 7.492, 24.903], [6.08, 5.517, 13.853], [1.478, 5.123, 19.571], [4.935, 5.071, 19.449], [8.484, 7.496, 24.915], [6.723, 5.013, 23.161], [8.331, 10.184, 17.533], [8.472, 0.881, 23.438], [1.473, 6.12, 23.436], [3.287, 6.375, 16.927], [4.967, 2.242, 24.921], [8.463, 3.666, 20.978], [4.979, 7.493, 24.913], [8.473, 4.69, 24.972], [10.223, 5.007, 23.151], [4.972, 6.374, 21.267], [6.729, 8.79, 24.543], [10.22, 3.536, 24.543], [1.475, 9.934, 24.958], [2.017, 8.037, 16.45], [2.027, 7.686, 14.176], [0.039, 7.492, 17.232], [4.993, 3.666, 20.993], [3.251, 9.229, 19.164], [2.696, 2.063, 11.779], [6.754, 8.292, 17.298], [3.282, 6.494, 19.242], [4.94, 8.935, 21.077], [6.868, 1.508, 17.032], [6.535, 6.558, 19.207], [5.968, 9.432, 13.694], [7.113, 8.21, 15.24], [8.696, 1.739, 15.373], [9.486, 9.64, 12.233], [8.432, 5.162, 19.266], [5.309, 10.474, 17.501], [4.683, 7.878, 17.001], [3.398, 9.805, 16.657], [3.15, 3.966, 19.317], [3.148, 4.506, 12.311], [4.832, 4.235, 15.254], [1.426, 5.702, 17.53], [8.299, 6.38, 14.571], [3.317, 5.957, 15.017], [4.715, 5.003, 17.366], [0.703, 5.797, 10.89], [10.223, 7.228, 15.154], [10.082, 1.072, 16.938], [4.942, 5.764, 12.222]]}, "structure_after_r2SCAN": {"cell_angstrom": [10.5, 10.5, 30.0], "elements": "Si O Si O O O O O O Si O O O O Si Si O Si O Si O O O O Si O Si Si O O Si O O Si Si Si O O O Si O Si O O O Si Si Si Si O O O O O O O O O O O Si Si O O Si O O Si O O O O O O O Hf Hf O O Hf O O O Hf O O Hf O Hf O O Hf O Hf O O Hf Hf O O Hf O O Hf O O O O Hf Hf Hf O O O O O Hf O Hf O O O O O O O O Hf Hf O O O Hf Hf Hf O O O O O O Hf Hf O O Ca Ce O O O Ce O O Ca O Ca O O Ca Ce O O Ce O O Ca O Ce O O O O Ca Ce", "tags": "000101000011010100011110011110011111011001010010000110010001110111100011112121111121212121212111112212112121222211122122222112111221221212221222111111111111111111111111111111", "positions_angstrom": [[9.522, 5.212, 6.247], [1.116, 10.161, 7.458], [8.882, 2.516, 6.24], [0.446, 7.898, 12.48], [2.77, 6.05, 5.415], [7.938, 2.588, 12.78], [8.828, 3.955, 5.463], [6.67, 3.954, 8.813], [2.35, 8.626, 5.533], [1.227, 9.735, 5.868], [7.987, 7.754, 12.568], [8.969, 5.455, 12.152], [7.623, 1.512, 5.973], [4.45, 8.383, 9.809], [9.323, 7.994, 6.187], [3.387, 4.371, 8.974], [2.025, 3.406, 5.152], [4.542, 7.228, 8.698], [2.175, 1.933, 7.203], [2.266, 0.569, 11.229], [8.515, 1.369, 10.374], [0.126, 1.275, 8.902], [0.846, 0.137, 11.706], [5.944, 7.46, 7.879], [6.15, 8.318, 6.499], [3.458, 10.022, 11.692], [8.064, 6.662, 11.393], [9.917, 8.101, 9.26], [2.601, 0.631, 9.593], [8.635, 5.38, 7.615], [1.447, 2.0, 5.746], [5.011, 7.995, 12.338], [6.168, 2.178, 10.805], [7.868, 2.732, 14.442], [10.061, 4.682, 11.203], [2.117, 3.53, 11.494], [1.71, 0.561, 5.025], [4.336, 3.126, 9.267], [8.378, 4.246, 14.829], [3.375, 7.465, 5.983], [9.518, 6.581, 5.405], [7.449, 1.54, 11.624], [7.717, 8.217, 6.079], [4.197, 5.767, 9.397], [3.365, 7.484, 7.608], [2.111, 4.739, 6.128], [1.157, 7.29, 11.21], [8.258, 4.146, 8.59], [6.875, 0.624, 7.14], [3.033, 4.495, 7.424], [9.944, 7.774, 7.693], [7.275, 0.119, 12.318], [0.502, 3.542, 11.878], [5.924, 9.937, 6.592], [8.842, 2.826, 7.838], [9.453, 9.557, 9.796], [4.935, 7.755, 5.528], [0.576, 4.932, 6.627], [10.242, 9.147, 5.499], [0.95, 8.014, 9.774], [9.192, 0.538, 9.161], [5.84, 2.637, 9.287], [5.98, 1.523, 8.132], [8.909, 7.13, 10.076], [3.911, 8.546, 11.318], [9.159, 4.228, 9.937], [6.664, 6.034, 10.925], [1.67, 0.915, 8.355], [10.326, 1.927, 5.868], [8.086, 10.448, 7.985], [2.133, 3.963, 9.894], [2.771, 7.364, 11.555], [5.072, 1.08, 21.217], [6.845, 1.119, 19.27], [1.528, 4.597, 24.881], [1.574, 10.344, 19.464], [8.534, 6.042, 23.351], [10.209, 1.114, 19.183], [8.529, 6.603, 17.066], [10.317, 7.754, 20.798], [8.55, 1.066, 21.211], [1.494, 1.068, 21.148], [6.777, 2.206, 22.875], [10.262, 2.483, 20.725], [1.522, 2.153, 24.819], [6.78, 9.091, 19.324], [3.277, 3.449, 24.458], [1.571, 6.302, 21.166], [6.778, 3.456, 24.462], [6.72, 3.788, 19.005], [5.032, 9.847, 24.878], [3.258, 2.498, 20.757], [10.275, 7.449, 22.86], [3.302, 7.71, 20.72], [8.573, 8.823, 20.987], [10.339, 9.037, 19.108], [8.568, 10.275, 19.55], [5.027, 10.357, 19.575], [6.782, 10.176, 23.065], [8.534, 9.854, 24.876], [6.789, 2.49, 20.754], [3.282, 4.92, 23.066], [10.347, 3.831, 19.064], [6.744, 7.649, 20.807], [10.278, 10.175, 23.054], [1.477, 3.587, 21.012], [3.276, 2.199, 22.87], [3.743, 9.476, 14.623], [5.032, 0.79, 23.356], [10.282, 8.703, 24.444], [1.529, 0.787, 23.343], [10.27, 2.203, 22.864], [3.339, 1.121, 19.283], [10.354, 6.439, 19.252], [8.469, 6.316, 21.136], [8.53, 2.161, 24.827], [5.032, 6.038, 23.354], [1.523, 0.038, 17.375], [3.283, 8.701, 24.448], [6.792, 7.454, 22.869], [3.285, 7.447, 22.865], [3.284, 10.172, 23.057], [5.026, 4.599, 24.886], [6.341, 2.491, 14.997], [1.571, 8.85, 20.938], [1.531, 7.406, 24.813], [6.145, 5.466, 13.796], [1.531, 5.025, 19.489], [4.992, 4.986, 19.377], [8.541, 7.41, 24.826], [6.781, 4.927, 23.072], [8.388, 10.109, 17.453], [8.529, 0.794, 23.349], [1.531, 6.033, 23.347], [3.347, 6.313, 16.858], [5.024, 2.156, 24.832], [8.518, 3.588, 20.884], [5.037, 7.407, 24.824], [8.531, 4.604, 24.883], [10.28, 4.92, 23.062], [5.027, 6.29, 21.169], [6.787, 8.704, 24.454], [10.277, 3.45, 24.454], [1.532, 9.847, 24.868], [2.07, 7.961, 16.386], [2.064, 7.618, 14.128], [0.1, 7.412, 17.174], [5.048, 3.587, 20.914], [3.301, 9.148, 19.089], [2.683, 2.044, 11.762], [6.8, 8.248, 17.248], [3.327, 6.415, 19.142], [4.992, 8.849, 20.992], [6.924, 1.416, 16.972], [6.597, 6.484, 19.111], [5.972, 9.411, 13.683], [7.132, 8.141, 15.174], [8.748, 1.681, 15.306], [9.476, 9.633, 12.225], [8.483, 5.086, 19.195], [5.38, 10.378, 17.418], [4.729, 7.82, 16.943], [3.431, 9.745, 16.586], [3.21, 3.88, 19.231], [3.149, 4.49, 12.282], [4.922, 4.181, 15.215], [1.477, 5.615, 17.431], [8.349, 6.358, 14.532], [3.416, 5.908, 14.934], [4.772, 4.94, 17.29], [0.699, 5.789, 10.888], [10.278, 7.167, 15.076], [10.154, 1.037, 16.872], [4.953, 5.751, 12.22]]}, "run_times": ["melt and quench of 2 cells with the learned potential PET-MAD, 64 runs (174 atoms): 2,897 to 6,172 s each on 4 vCPUs (AMD EPYC, Intel Xeon).", "r²SCAN relaxation, 128 runs (174 atoms): 492 to 6,508 s each on 16 vCPUs (AMD EPYC, Intel Xeon).", "HSE06 single point, 3 runs (174 atoms): 1,021 to 1,399 s each on 16 vCPUs (Intel Xeon)."]}